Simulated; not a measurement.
{"formula": "KTlZnI4", "space_group": "P2_1/m", "property": "orbital make-up of the electronic states", "method": {"name": "r²SCAN+rVV10, with Löwdin's projections of the states", "program": "our DFT code", "known_error": "In our tests on 61 crystals, our DFT code and VASP agreed within 0.05 eV on a centre and 1 point on a share nine times in ten, but another choice of orbitals often changes a share by 10 to 60% of itself, and typically moves a centre by 0.1 eV, or by 0.3 for an early metal's d and 0.7 for a metal's p."}, "notes": ["Our DFT code projects the states on free atoms' orbitals, made orthogonal by Löwdin's method, and our own script averages over energy, so counts and shares are approximate.", "A shell's centre is the mean energy of the middle 80% of its filled states, over all its element's atoms, and its marks are the means around their 10% and 90% points. Its count includes its share of the bonds, so a formally empty shell has one too.", "In our tests against measurement (in arXiv:1505.05245 and arXiv:2007.11150), r²SCAN put the d states of Zn and Cd 1.6 to 3.2 eV too high.", "Energies are from the valence-band top, and states are counted down to −17 eV. A shell may have gaps between its marks, so its centre is a mean and needn't be a level. Weight in a distant band can pull a mark far out, and the centre too.", "The shares of the highest filled and the lowest empty state are means over any states that are degenerate with them. Those within 0.3 eV can differ, since a flatter band nearby can outweigh that state.", "These states are calculated without spin–orbit coupling, which would split I 5p and Tl 6p.", "The remaining notes are on the crystal's structure and ground state.", "Without spin–orbit coupling, the gap in r²SCAN+rVV10 of a halide of Tl or Pb is typically about 10% too narrow.", "With spin–orbit coupling a gap in r²SCAN+rVV10 is usually too narrow, so it needn't be nearer the real one than the gap without."], "caution": "Some of these results are doubtful; see the notes after them.", "values": {"filled_shells": {"K 3p": {"electrons_per_atom": 6.0, "centre_eV": -12.83, "lower_mark_eV": -12.9, "upper_mark_eV": -12.7}, "Tl 6s": {"electrons_per_atom": 2.0, "centre_eV": -3.91, "lower_mark_eV": -4.7, "upper_mark_eV": -0.6}, "Tl 6p": {"electrons_per_atom": 0.9, "centre_eV": null, "lower_mark_eV": null, "upper_mark_eV": -0.9}, "Zn 3d": {"electrons_per_atom": 10.0, "centre_eV": -6.04, "lower_mark_eV": -6.1, "upper_mark_eV": -6.0}, "I 5p": {"electrons_per_atom": 5.5, "centre_eV": -1.24, "lower_mark_eV": -3.1, "upper_mark_eV": -0.4}}, "shares_within_0.3_eV_of_the_valence_band_top_percent": {"I 5p": 92, "Tl 6s": 5, "Zn 3d": 1, "Tl 6p": 1, "the rest": 1}, "shares_within_0.3_eV_of_the_conduction_band_bottom_percent": {"Tl 6p": 44, "I 5p": 15, "the rest": 41}, "shares_of_the_highest_filled_state_percent": {"I 5p": 97, "Zn 3d": 2, "Tl 6p": 1, "the rest": 1}, "shares_of_the_lowest_empty_state_percent": {"Tl 6p": 46, "I 5p": 12, "Tl 6s": 1, "the rest": 41}}, "structure": {"cell": {"a": 7.774, "b": 7.93, "c": 9.348, "beta": 107.92}, "sites": [["K", "2e", 0.2295, 0.25, 0.0573], ["Tl", "2e", 0.2521, 0.25, 0.5658], ["Zn", "2e", 0.7789, 0.25, 0.2015], ["I", "2e", 0.5888, 0.25, 0.3862], ["I", "2e", 0.5972, 0.25, 0.9161], ["I", "4f", -0.0045, 0.005, 0.7392]], "relaxed_in": "r²SCAN+rVV10", "starting_structure": "a calculated one from the Alexandria database"}, "ground_state": {"method": "r²SCAN+rVV10", "program": "our DFT code", "energy_above_hull_meV_per_atom": 6, "magnetic_order": "none"}, "notes_on_the_results": {"notes": ["Part of Tl 6p lies far down, among the s bands, which pull its lower mark down to −11.7 eV, and can pull its centre too, which comes out at −3.50 eV, so neither is given as a value.", "The highest energy at which K 3p holds most of the states is −12.78 eV, and the next band begins 0.65 eV above that.", "The rest of the states lies in shells that aren't named, such as most elements' outer s, or in no orbital, as between the atoms. At the conduction-band bottom it is so large that the named shells are a poor description. Most metals' empty p shells aren't projected on, so their neighbours' counts and shares take in part of that weight."]}, "run_times": {"this_property": ["Our DFT code, r²SCAN+rVV10 single point with density of states (14 atoms, 48 k-points, 392-point k-mesh for the density of states): 61 s on 16 vCPUs (Intel Xeon)."]}}